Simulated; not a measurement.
{"series": "Capture at the (+2/+1) level of interstitials in monoclinic HfO₂", "what_changes": "the atom that is put in", "about": "These values are gathered from the members' own records, and the series may have further members that aren't given here. A pair of members is compared in the methods that have both. The methods disagree on it if two put it in opposite orders, each by more than any stated margin, and it's otherwise too close to tell if one is within that margin. Signs are counted likewise. A percentage is null where the mean size is within the margin. Agreement between methods doesn't show that they're right.", "quantities": [{"quantity": "the level above the valence band, in eV", "methods_and_checks": ["DFT, in supercells of 120 to 224 sites, with the screened hybrid HSE06, r²SCAN with 1/ε∞ of exact exchange (DD-r²SCAN), the middle-range hybrid HISS and plain r²SCAN. Each has its own band edges and its own curves, along the line between the two charges' minima. A small v is a vacancy. HSE06's levels passed their lab check, missing 55 measured ones, mostly in Si, Ge and GaN, by 0.13 eV on average (10% of the gap), while HISS's and r²SCAN's failed it. HSE06's differences within a host missed by 0.14 eV, nearly their own mean size, its only three in oxides were about 0.4 eV too shallow, and no gate oxide or silicon nitride was checked."], "members": [{"member": "C_i", "HSE06": 3.57, "DD-r²SCAN": 3.93, "HISS": 4.13, "r²SCAN": 2.7}, {"member": "N_i", "note": "Its own record has further notes.", "HSE06": 2.01, "DD-r²SCAN": 2.49, "HISS": 2.63, "r²SCAN": 1.18}, {"member": "O_i", "note": "Its own record has further notes. It's outside the gap in r²SCAN.", "HSE06": 0.91, "DD-r²SCAN": 1.19, "HISS": 1.44, "r²SCAN": -0.02}, {"member": "Ti_i", "note": "Its own record has further notes.", "HSE06": 4.15, "DD-r²SCAN": 4.61, "HISS": 4.83, "r²SCAN": 3.31}, {"member": "Fe_i", "note": "Its own record has further notes.", "HSE06": 3.46, "DD-r²SCAN": 4.09, "HISS": 4.09, "r²SCAN": 2.55}, {"member": "Co_i", "note": "Its own record has further notes.", "HSE06": 3.06, "DD-r²SCAN": 3.45, "HISS": 3.65}, {"member": "Ni_i", "note": "Its own record has further notes.", "HSE06": 2.7, "DD-r²SCAN": 3.09, "HISS": 3.22}, {"member": "Cu_i", "note": "Its own record has further notes.", "HSE06": 2.44, "DD-r²SCAN": 3.05, "HISS": 2.99}, {"member": "Mo_i", "note": "Its own record has further notes.", "HSE06": 3.56, "DD-r²SCAN": 4.13, "HISS": 4.31, "r²SCAN": 2.77}, {"member": "Ru_i", "note": "Its own record has further notes.", "HSE06": 2.71, "DD-r²SCAN": 3.2, "HISS": 3.33, "r²SCAN": 1.99}, {"member": "Rh_i", "HSE06": 2.21, "DD-r²SCAN": 2.74, "HISS": 2.85, "r²SCAN": 1.53}, {"member": "Ag_i", "note": "Its own record has further notes.", "DD-r²SCAN": 1.94, "HISS": 2.0, "r²SCAN": 0.92}, {"member": "Hf_i", "note": "Its own record has further notes.", "HSE06": 4.29, "DD-r²SCAN": 4.73, "HISS": 4.95, "r²SCAN": 3.47}, {"member": "Ta_i", "HSE06": 4.13, "DD-r²SCAN": 4.69, "HISS": 4.89, "r²SCAN": 3.32}, {"member": "W_i", "note": "Its own record has further notes.", "HSE06": 3.89, "DD-r²SCAN": 4.29, "HISS": 4.51, "r²SCAN": 3.09}, {"member": "Ir_i", "HSE06": 2.33, "DD-r²SCAN": 2.85, "HISS": 3.01}, {"member": "Au_i", "note": "+2 is never the stable charge. Its own record has further notes.", "HSE06": 2.1, "DD-r²SCAN": 2.59, "HISS": 2.74, "r²SCAN": 1.4}]}, {"quantity": "the mean of the two charges' relaxation energies, in eV", "methods_and_checks": ["DFT, in supercells of 120 to 224 sites, with the screened hybrid HSE06, r²SCAN with 1/ε∞ of exact exchange (DD-r²SCAN), the middle-range hybrid HISS and plain r²SCAN. Each has its own band edges and its own curves, along the line between the two charges' minima. A small v is a vacancy. These missed their lab check: 20 in HSE06, mostly in GaN, were too large by 0.17 eV on average (53% of their mean), as an offset and not a factor, though changes within a host were good to 28%."], "members": [{"member": "C_i", "DD-r²SCAN": 1.58, "HISS": 1.63, "r²SCAN": 1.42}, {"member": "N_i", "note": "Its own record has further notes. r²SCAN's rests on an extended curve.", "HSE06": 1.94, "r²SCAN": 1.84}, {"member": "O_i", "note": "Its own record has further notes. r²SCAN's rests on an extended curve.", "HSE06": 2.82, "DD-r²SCAN": 2.92, "HISS": 3.4, "r²SCAN": 2.08}, {"member": "Ti_i", "note": "Its own record has further notes.", "DD-r²SCAN": 0.88, "HISS": 0.89}, {"member": "Fe_i", "note": "Its own record has further notes.", "HSE06": 0.94, "DD-r²SCAN": 0.97, "HISS": 1.01, "r²SCAN": 0.87}, {"member": "Co_i", "note": "Its own record has further notes.", "HSE06": 1.32, "DD-r²SCAN": 1.33, "HISS": 1.43, "r²SCAN": 1.18}, {"member": "Ni_i", "note": "Its own record has further notes.", "HSE06": 1.35, "DD-r²SCAN": 1.39, "HISS": 1.47, "r²SCAN": 1.18}, {"member": "Cu_i", "note": "Its own record has further notes.", "DD-r²SCAN": 1.74, "HISS": 1.81, "r²SCAN": 1.53}, {"member": "Mo_i", "note": "Its own record has further notes.", "HSE06": 0.89, "DD-r²SCAN": 0.92, "HISS": 0.95, "r²SCAN": 0.84}, {"member": "Ru_i", "note": "Its own record has further notes.", "HSE06": 0.87, "DD-r²SCAN": 0.9, "HISS": 0.93}, {"member": "Rh_i", "HSE06": 0.94, "DD-r²SCAN": 0.97, "HISS": 1.0, "r²SCAN": 0.89}, {"member": "Ag_i", "note": "Its own record has further notes. r²SCAN's rests on an extended curve.", "HSE06": 1.44, "DD-r²SCAN": 1.49, "HISS": 1.6, "r²SCAN": 1.29}, {"member": "Hf_i", "note": "Its own record has further notes.", "HSE06": 0.79, "DD-r²SCAN": 0.83, "HISS": 0.84, "r²SCAN": 0.76}, {"member": "Ta_i", "HSE06": 0.75, "HISS": 0.79, "r²SCAN": 0.72}, {"member": "W_i", "note": "Its own record has further notes.", "DD-r²SCAN": 1.38, "r²SCAN": 1.26}, {"member": "Ir_i", "HSE06": 0.95, "HISS": 1.01, "r²SCAN": 0.9}, {"member": "Au_i", "note": "+2 is never the stable charge. Its own record has further notes.", "HSE06": 1.75, "DD-r²SCAN": 1.82, "HISS": 1.92, "r²SCAN": 1.6}]}, {"quantity": "the classical barrier to capturing an electron, in eV, where the level is in the gap and the curves give one under 2.5", "methods_and_checks": ["DFT, in supercells of 120 to 224 sites, with the screened hybrid HSE06, r²SCAN with 1/ε∞ of exact exchange (DD-r²SCAN), the middle-range hybrid HISS and plain r²SCAN. Each has its own band edges and its own curves, along the line between the two charges' minima. A small v is a vacancy. These missed their lab check: half of 16 in HSE06 were 0.12 to 2.3 eV where the measured activation energy is under 0.09, so a high one doesn't show that the real capture is slow."], "members": [{"member": "C_i", "note": "DD-r²SCAN's, HISS's and r²SCAN's rest on an extended curve."}, {"member": "N_i", "note": "Its own record has further notes. HSE06's is not found, as the level stops moving."}, {"member": "O_i", "note": "Its own record has further notes. HSE06's is 0.1 to 0.5, by where the extension begins."}, {"member": "Ti_i", "note": "Its own record has further notes. DD-r²SCAN's and r²SCAN's rest on an extended curve.", "r²SCAN": 0.08}, {"member": "Fe_i", "note": "Its own record has further notes. r²SCAN's rests on an extended curve."}, {"member": "Co_i", "note": "Its own record has further notes. r²SCAN's rests on an extended curve."}, {"member": "Ni_i", "note": "Its own record has further notes. r²SCAN's rests on an extended curve."}, {"member": "Cu_i", "note": "Its own record has further notes."}, {"member": "Mo_i", "note": "Its own record has further notes. r²SCAN's rests on an extended curve."}, {"member": "Ru_i", "note": "Its own record has further notes."}, {"member": "Rh_i"}, {"member": "Ag_i", "note": "Its own record has further notes. HSE06's is not found, as the level stops moving."}, {"member": "Hf_i", "note": "Its own record has further notes. DD-r²SCAN's and r²SCAN's rest on an extended curve.", "r²SCAN": 0.05}, {"member": "Ta_i"}, {"member": "W_i", "note": "Its own record has further notes. r²SCAN's rests on an extended curve.", "HSE06": 0.09, "r²SCAN": 0.01}, {"member": "Ir_i"}, {"member": "Au_i", "note": "+2 is never the stable charge. Its own record has further notes. HSE06's is not found, as the level stops moving."}]}, {"quantity": "the classical barrier to capturing a hole, in eV, where the level is in the gap and the curves give one under 2.5", "methods_and_checks": ["DFT, in supercells of 120 to 224 sites, with the screened hybrid HSE06, r²SCAN with 1/ε∞ of exact exchange (DD-r²SCAN), the middle-range hybrid HISS and plain r²SCAN. Each has its own band edges and its own curves, along the line between the two charges' minima. A small v is a vacancy. These missed their lab check: half of 16 in HSE06 were 0.12 to 2.3 eV where the measured activation energy is under 0.09, so a high one doesn't show that the real capture is slow."], "members": [{"member": "C_i"}, {"member": "N_i", "note": "Its own record has further notes. HSE06's, DD-r²SCAN's and r²SCAN's rest on an extended curve.", "HSE06": 0.01, "DD-r²SCAN": 0.07, "HISS": 0.08, "r²SCAN": 0.05}, {"member": "O_i", "note": "Its own record has further notes."}, {"member": "Ti_i", "note": "Its own record has further notes. HSE06's is over 2.5."}, {"member": "Fe_i", "note": "Its own record has further notes."}, {"member": "Co_i", "note": "Its own record has further notes."}, {"member": "Ni_i", "note": "Its own record has further notes."}, {"member": "Cu_i", "note": "Its own record has further notes.", "r²SCAN": 0.0}, {"member": "Mo_i", "note": "Its own record has further notes."}, {"member": "Ru_i", "note": "Its own record has further notes."}, {"member": "Rh_i", "note": "HISS's rests on an extended curve."}, {"member": "Ag_i", "note": "Its own record has further notes. r²SCAN's rests on an extended curve.", "HSE06": 0.0, "HISS": 0.06, "r²SCAN": 0.03}, {"member": "Hf_i", "note": "Its own record has further notes. HSE06's is over 2.5."}, {"member": "Ta_i", "note": "HSE06's is over 2.5. r²SCAN's rests on an extended curve."}, {"member": "W_i", "note": "Its own record has further notes. HSE06's is not found, as the level stops moving."}, {"member": "Ir_i", "note": "HSE06's, DD-r²SCAN's, HISS's and r²SCAN's rest on an extended curve."}, {"member": "Au_i", "note": "+2 is never the stable charge. Its own record has further notes.", "HSE06": 0.07, "r²SCAN": 0.01}]}]}